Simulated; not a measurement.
{"formula": "CuPSe3", "space_group": "C2/m", "property": "relaxed structure and formation energy", "method": {"name": "r²SCAN+rVV10", "program": "dft", "known_error": "On layered crystals in our tests, it missed measured formation enthalpies by 0.08 eV per atom and volumes by 1.9% on average. Its competing phases and elements may have used any of our builds. Put on one zero, their energies agreed within 0.13 meV per atom in nine of ten, but about one magnetic run in fifty ended in another state."}, "notes": ["The hull is built from a list of measured and predicted phases of these elements, in the same method. Most of those were relaxed by a learned potential and then loosely by DFT, which in a few left the potential's cell as it was.", "In our tests the cohesive energies of 22 transition metals missed by 0.4 eV per atom on average, and a compound carries its elements' errors in proportion.", "A label such as Se1 counts that element's sites, in the structure's order.", "The formation energy is relative to fcc Cu, black P (measured enthalpies usually start from red P or else from white P, which lies higher) and trigonal Se.", "Its gap is called direct or indirect in the zone of the magnetic cell, which is twice as large as the crystal's primitive cell and folds its bands.", "r²SCAN+rVV10 can choose the wrong magnetic order, or give one to a crystal that really has none."], "caution": "Some of these results are doubtful; see the notes after them.", "structure": {"cell": {"a": 6.427, "b": 10.425, "c": 7.234, "beta": 112.26}, "sites": [["Cu", "4g", 0, 0.1757, 0], ["P", "4i", 0.4508, 0, 0.8359], ["Se", "4i", 0.2293, 0, 0.2186], ["Se", "8j", 0.2422, 0.3245, 0.258]], "relaxed_in": "r²SCAN+rVV10", "before_relaxation": {"source": "a calculated one from the Alexandria database", "space_group": "C2/m", "cell": {"a": 6.615, "b": 10.479, "c": 8.112, "beta": 113.3}, "sites": [["Cu", "4g", 0, 0.178, 0], ["P", "4i", 0.4523, 0, 0.8512], ["Se", "4i", 0.2283, 0, 0.1898], ["Se", "8j", 0.2373, 0.3235, 0.2386]]}}, "values": {"formation_energy_eV_per_atom": -0.135, "energy_above_hull_meV_per_atom": 0, "cohesive_energy_eV_per_atom": 3.29, "band_gap_eV": 0.08, "gap_is_direct": false, "least_direct_gap_eV": 0.2, "density_g_per_cm3": 4.91, "volume_Å3_per_atom": 22.43, "magnetic_order": "antiferromagnetic", "kind_of_order_is_decided_in_this_method": true, "net_moment_μB_per_formula_unit": 0.0, "dimensions_of_bonding": 2, "is_polar": false, "nearest_neighbours_Å": {"P–Se": 2.17, "Cu–Se": 2.47}, "neighbours": {"Cu": "6 Se (2 at 2.47, 2 at 2.50 and 2 at 2.93 Å) [CuSe₆ octahedron, uneven bonds, angles 82 to 102°]", "P": "3 Se (2 at 2.17 and 1 at 2.23 Å) and 1 P at 2.21 Å", "Se1": "1 P at 2.23 Å and 2 Cu at 2.50 Å", "Se2": "1 P at 2.17 Å and 2 Cu at 2.47 and 2.93 Å"}, "shortest_distances_of_other_pairs_Å": {"Cu–Cu": 3.57}, "lowest_mixture_of_other_formulas": [{"formula": "Cu2PSe4", "space_group": "I-42m", "share_of_atoms": 0.7, "formation_energy_eV_per_atom": -0.164, "structure_is_from": "OQMD"}, {"formula": "P2Se3", "space_group": "P2_1/c", "share_of_atoms": 0.188, "formation_energy_eV_per_atom": -0.069, "structure_is_by_analogy": true}, {"formula": "P2Se7", "space_group": "P-1", "share_of_atoms": 0.113, "formation_energy_eV_per_atom": -0.041, "structure_is_by_analogy": true}], "energy_above_that_mixture_meV_per_atom": -3}, "notes_on_the_results": {"notes": ["DFT reaches this structure both by itself and after a learned potential has taken the relaxation's first steps. No distortion of lower symmetry was looked for, except any that an order of spins or orbitals brings, so the crystal may be unstable against one.", "Through its 6 Se, Cu shares edges with 3 Cu, and corners with 6 P. Through its 3 Se, P shares corners with 6 Cu.", "The strongest bonds, judged by their lengths, form layers, and the shortest contact between those is Se–Se at 3.80 Å.", "Another structure of this formula, one built by analogy with a form of CuPS₃, in space group P4_2/mnm, lies 15 meV per atom above the crystal.", "Only some starts reach its moments, and DFT often gives such a metal moments that the real one lacks, so this one's may not be real.", "In r²SCAN+rVV10, a gap as narrow as this crystal's is often half the real one, or less."]}, "run_times": {"relaxation_and_ground_state": ["The learned potential PET-MAD, first guess at the structure, which DFT may not use (10 atoms): 19 s on 4 vCPUs (Intel Xeon).", "r²SCAN+rVV10 single point, 3 runs (10 atoms): from 14 s (160 k-points, light settings) to 30 s (45 k-points, spin-polarised) on 4 vCPUs (AMD EPYC), summing to 67 s.", "r²SCAN+rVV10 single point, 23 runs (light settings): from 5 s (10 atoms, 180 k-points) to 26 s (20 atoms, 90 k-points, spin-polarised) on 16 vCPUs (AMD EPYC), summing to 5.7 min.", "r²SCAN+rVV10 relaxation, 10 runs: from 9 s (10 atoms, 45 k-points, 6 steps) to 80 s (20 atoms, 256 k-points, spin-polarised, 2 steps) on 16 vCPUs (AMD EPYC), summing to 6.9 min.", "r²SCAN+rVV10 single point with band energies, 3 runs (20 atoms, 256 k-points, spin-polarised): from 74 s (bands at 70 k-points) to 1.7 min (bands at 150 k-points) on 16 vCPUs (AMD EPYC), summing to 4.2 min.", "Together these used 4.6 vCPU-hours."]}}